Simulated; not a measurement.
{"what": "The least recoil energy that knocks HfF off a surface, as in sputtering and in the ion step of plasma atomic layer etching", "surface": "a rearranged form of fluorinated monoclinic HfO₂(-111), with F, then modified (O replaced by 2 F: 1 in the cell, or 0.8 per nm²)", "kick": "It's given to the group HfF, led by its Hf, along the outward normal. All its atoms get the same velocity, whereas a real collision usually hits one. Of a recoil of the Hf alone, only 90% would be the motion of the group as a whole, so its threshold could be quite different.", "series": "Other records change the material, its ending, the modifier, its coverage, the kicked atoms or the angle.", "method": "Born–Oppenheimer molecular dynamics in plane-wave PAW DFT, with r²SCAN in VASP, a cutoff of 400 eV and no dipole correction. It has Γ alone, Gaussian smearing of 0.08 eV, whose free energy it follows, and the PAW files F, Hf_pv and O.", "search": "The kicked atoms are given one common velocity, and the rest start still, at 0 K. Velocity Verlet moves them on VASP's forces, with no thermostat and a time step that keeps each move under about 0.1 Å. As bonds stretch, the electrons are solved again from spin-polarised starts, and a lower state is taken. A trial near the threshold then goes back to about where that state became the lower. The energy that it still gains is added to the outward motion of the kicked atoms and their ligands. A trial ends once the leading atom has turned back, or has come clear, with whatever it carries, by 2.5 Å more than the covalent radii's sum and at least 4 Å, or by 0.8 Å less once it's over the whole slab and pulled by under 0.2 eV/Å. One that does neither in 1.6 ps or 700 steps, or that nears the slab's next image, counts as not leaving. One that is clear counts as leaving if it has energy to spare. That is its kinetic energy along the normal, less the binding that remains and the numerical drift of the total energy, of which a hot molecule, or one with atoms that weren't kicked, is charged only its rise's share. The binding comes from the slab and the fragment calculated apart, each neutral and as it stands. Kicks are tried until one that takes it off and one that doesn't lie within 6%. That assumes that a stronger kick never does less, which can fail where the atom runs into others or can take them with it. Where that seemed likely, a weaker kick was tried too.", "limits": "This is one site and one direction, and counts only the first flight. What leaves is taken to be neutral, and the electrons stay in their lowest state that was found. Their total spin is free to change, which a real flight may be too quick for, and would then cost more. There are no vibrations, which would spread the threshold, and no spin–orbit coupling, which would lower it for a heavy open-shell atom. It isn't the ion energy at which sputtering begins, since an ion passes on only part of its energy, and that has to be turned outwards.", "check_against_measurements": "Three thresholds in r²SCAN were checked against electron-beam damage. A threshold's largest part is the energy to free an atom, which was checked by 24 elements' cohesive energies, without zero-point or spin–orbit terms. In r²SCAN those are a mean of 0.36 eV (6%) off, and the differences between elements 0.51 eV (25%), of which 94% have the right sign. The three thresholds meet the marks that were set beforehand, and those differences miss theirs, of 20%. Neither check has a surface of this sort, so it's unchecked.", "slab": "Hf₃₆F₅₀O₄₇, over 131 Å². The slab was cut from the bulk crystal, with 3 trilayers, of which the lowest is held. Some of the top layer's O were each exchanged for two F, at places that were sought with the learned potential PET-MAD and ranked in r²SCAN+rVV10. That layer is an oxyfluoride, with about a quarter of the F below the surface. Its back has the same ending, which is held too. All that, and any count in its name, describes the surface as it was first made. A further search with nothing added, on learned potentials and then in DFT, found a rearranged form, which is the start here. Its energy against the first, in eV a cell, is -1.99 in r²SCAN+rVV10, -4.45 in RPBE and -2.62 in rev-vdW-DF2. Back bonds broken: 9 Hf–O and 16 Hf–F. New ones: 8 Hf–F and 11 Hf–O. Some F has gone into the slab, down to 4.9 Å under its top cation. A real surface needn't have this form. The modified layer is the lowest, in r²SCAN+rVV10 in our DFT code, of those that learned potentials proposed after 5,514 trial structures. A plasma leaves a layer that is less ordered, and often thicker. Its lattice is r²SCAN+rVV10's, from our DFT code. Its free atoms were relaxed in r²SCAN in VASP, to a largest force of 0.03 eV/Å.", "threshold_in_r²SCAN": {"eV": 8.09, "between_eV": [7.881, 8.314], "found": "where the spare energy vanishes, by interpolation", "the_Hf_leaves_just_above_it_as": "HfF₄", "note": "After a kick of 7.881 eV, HfF₄ comes clear, but too slowly along the normal to get away. It then still has 0.6 eV of sideways motion, and wasn't followed further, so it might bounce off, and a kick under this threshold remove it in the end."}, "the_kicked_atoms": {"about": "In r²SCAN, before the kick. Bonds are judged by distance, up to 1.25 times the covalent radii's sum, but none is counted between a compound's cations, and only one for an H on a non-metal. Bader's charges scatter by about 0.1 e between like atoms.", "kicked_mass_Da": 197.5, "depth_of_the_Hf_under_the_highest_atom_Å": 3.8, "bonds_to_the_rest_Å": {"Hf–O": [2.07, 2.3], "Hf–F": [2.1, 2.12, 2.13, 2.38, 2.51]}, "bonds_within_the_group_Å": {"Hf–F": [1.85]}, "Bader_charges_e": {"the_kicked_Hf": 2.77, "the_whole_group": 2.16, "mean_of_the_atoms_that_hold_it": {"F": -0.74, "O": -1.3}}, "the_slab's_gap_on_these_k_points_eV": 5.0}, "frozen_removal_energy": {"about": "The energy to take the kicked atoms far away with every atom frozen, theirs and the slab's, as single points on the r²SCAN structure. The slab and the free atoms are each neutral, and each the lowest that a few starting spins led to. The other methods start from r²SCAN's electronic states, and only rVV10 has long-range dispersion. Nothing relaxes, so it's more than a desorption energy.", "eV": {"r²SCAN": 21.89, "r²SCAN+rVV10": 22.24, "PBEsol": 21.19, "RPBE": 19.17, "HSE06": 22.13}, "the_methods": "agree that it costs energy", "spread_eV": 3.07, "spread_%_of_r²SCAN's": 14.0, "moments_in_r²SCAN_μB": {"free HfF": 1, "the slab that is left": 3.0}}, "trials_in_r²SCAN": [{"kick_eV": 7.881, "outcome": "HfF₄ comes clear, but would fall back", "after_fs": 836, "steps_calculated": 280, "highest_rise_of_the_group's_centre_Å": 5.97, "binding_that_remains_eV": 0.1, "spare_eV": -0.2, "drift_of_the_total_energy_%_of_the_kick": 18.1}, {"kick_eV": 8.314, "outcome": "HfF₄ leaves", "after_fs": 779, "steps_calculated": 261, "highest_rise_of_the_group's_centre_Å": 7.09, "binding_that_remains_eV": 0.02, "spare_eV": 0.22, "drift_of_the_total_energy_%_of_the_kick": 15.8}, {"kick_eV": 11.14, "outcome": "HfF₄ leaves", "after_fs": 338, "steps_calculated": 115, "highest_rise_of_the_group's_centre_Å": 6.01, "binding_that_remains_eV": -0.01, "spare_eV": 2.68, "drift_of_the_total_energy_%_of_the_kick": 6.4}, {"kick_eV": 18.56, "outcome": "HfF₄ leaves", "after_fs": 183, "steps_calculated": 80, "highest_rise_of_the_group's_centre_Å": 5.16, "kinetic_energy_along_the_normal_eV": 8.81, "binding_that_remains_eV": -0.08, "spare_eV": 8.41, "drift_of_the_total_energy_%_of_the_kick": 3.7}, {"kick_eV": 30.94, "outcome": "HfF₄ leaves", "after_fs": 130, "steps_calculated": 83, "highest_rise_of_the_group's_centre_Å": 5.02, "kinetic_energy_along_the_normal_eV": 17.47, "binding_that_remains_eV": -0.17, "spare_eV": 17.28, "drift_of_the_total_energy_%_of_the_kick": 1.7}], "the_slowest_flight_that_left": {"about": "In r²SCAN, after the kick of 8.314 eV. The rise, the kinetic energy and the pull are along the normal, for the centre of mass of the kicked atoms with any ligands that hung on them, less any that have broken away. Their moment is that within the PAW spheres, which hold only part of it.", "columns": ["fs", "rise_Å", "kinetic_energy_eV", "the_cell's_potential_energy_eV", "pull_back_eV_per_Å", "moment_μB"], "rows": [[20.04, 0.56, 7.21, 0.91, 3.42, 0.0], [38.04, 1.0, 5.43, 2.04, 4.4, 0.0], [65.04, 1.55, 2.97, 4.1, 4.45, 0.0], [98.04, 2.01, 1.41, 4.8, 1.5, 0.0], [149.04, 2.52, 0.78, 5.54, -0.2, 0.0], [203.04, 3.03, 0.91, 5.72, -0.81, 0.0], [254.04, 3.52, 0.76, 5.88, 0.18, 0.0], [320.03, 4.01, 0.45, 5.99, 0.14, 0.0], [392.03, 4.51, 0.69, 6.06, -0.65, 0.0], [452.03, 5.01, 0.56, 5.99, 0.63, 0.0], [536.03, 5.51, 0.35, 6.35, -1.3, 0.0], [608.02, 6.02, 0.63, 6.37, 1.25, 0.0], [686.02, 6.5, 0.26, 6.37, -1.08, 0.0], [767.02, 7.01, 0.51, 6.45, 0.9, 0.0]], "hardest_pull_eV_per_Å": 4.66, "at_a_rise_of_Å": 1.38, "as_HfF₄_comes_clear": {"angle_from_the_normal_deg": 43, "kinetic_energy_of_its_sideways_motion_eV": 0.54, "kinetic_energy_of_its_rotation_and_vibration_eV": 0.51, "kinetic_energy_of_the_slab_eV": 1.53, "largest_move_of_an_atom_of_the_slab_Å": 1.06}}, "tests_of_the_method": {"The frozen removal energy in r²SCAN on a shifted 2×2 mesh": {"eV": 21.89, "difference_eV": 0.01, "difference_%": 0.0}}, "structure": {"about": "In Å, with atoms counted from 0.", "cell": [[11.87, 0.0, 0.0], [-4.945, 11.033, 0.0], [0.0, 0.0, 27.1]], "symbols": ["F", "F", "F", "F", "F", "F", "F", "F", "F", "F", "F", "F", "F", "F", "F", "F", "F", "F", "Hf", "Hf", "Hf", "O", "O", "O", "Hf", "Hf", "Hf", "Hf", "Hf", "Hf", "F", "F", "F", "Hf", "Hf", "Hf", "F", "F", "F", "O", "O", "O", "O", "O", "O", "O", "O", "O", "O", "O", "O", "O", "O", "O", "O", "O", "O", "Hf", "Hf", "Hf", "O", "O", "O", "Hf", "Hf", "Hf", "Hf", "Hf", "Hf", "O", "O", "O", "Hf", "Hf", "Hf", "O", "O", "O", "O", "O", "O", "O", "O", "O", "O", "O", "O", "F", "Hf", "Hf", "Hf", "F", "Hf", "Hf", "Hf", "Hf", "Hf", "Hf", "O", "Hf", "Hf", "Hf", "F", "O", "F", "O", "F", "F", "F", "F", "F", "O", "F", "F", "F", "F", "F", "F", "O", "F", "F", "F", "F", "F", "F", "O", "O", "F", "O", "F", "F", "F", "F"], "positions": [[-1.868, 9.308, 2.0], [3.736, 5.632, 2.0], [9.338, 1.95, 2.002], [0.893, 5.012, 2.549], [6.496, 1.331, 2.55], [7.156, 8.689, 2.55], [2.478, 2.904, 2.79], [3.136, 10.257, 2.793], [8.741, 6.584, 2.793], [-0.059, 2.375, 2.91], [6.208, 6.051, 2.912], [0.603, 9.726, 2.913], [7.902, 3.656, 3.112], [2.297, 7.333, 3.113], [-3.308, 11.009, 3.113], [10.588, 0.273, 3.436], [4.982, 3.952, 3.436], [-0.624, 7.63, 3.437], [-1.566, 9.832, 3.786], [9.644, 2.478, 3.787], [4.039, 6.155, 3.787], [4.238, 0.622, 3.831], [-1.368, 4.301, 3.831], [4.898, 7.978, 3.832], [0.721, 3.875, 4.045], [6.986, 7.552, 4.046], [6.326, 0.195, 4.047], [3.796, 2.488, 4.232], [4.457, 9.844, 4.234], [-1.809, 6.166, 4.234], [2.743, 4.551, 4.499], [8.348, 0.873, 4.5], [-2.862, 8.229, 4.502], [1.144, 7.705, 4.713], [6.749, 4.027, 4.713], [0.484, 0.349, 4.714], [1.806, 2.053, 4.871], [8.072, 5.729, 4.874], [2.467, 9.407, 4.875], [5.873, 2.157, 4.941], [0.267, 5.835, 4.941], [6.533, 9.512, 4.942], [-0.677, 2.062, 5.205], [5.588, 5.74, 5.205], [-0.017, 9.419, 5.206], [8.494, 3.226, 5.455], [2.889, 6.904, 5.455], [-2.716, 10.583, 5.456], [4.456, 10.258, 6.171], [3.805, 2.867, 6.205], [-1.796, 6.591, 6.16], [6.607, 0.192, 6.482], [0.977, 3.839, 6.466], [7.245, 7.56, 6.519], [0.86, 7.616, 6.788], [0.212, 0.282, 6.784], [6.468, 3.928, 6.809], [5.528, 1.941, 7.025], [6.136, 9.335, 7.1], [-0.114, 5.626, 7.033], [4.24, 0.421, 7.288], [4.838, 7.771, 7.252], [-1.39, 4.079, 7.276], [0.366, 9.64, 7.271], [5.951, 5.993, 7.31], [-0.321, 2.274, 7.24], [-2.669, 10.871, 7.527], [2.903, 7.15, 7.518], [8.53, 3.514, 7.514], [-1.536, 9.043, 7.578], [9.611, 1.7, 7.563], [4.009, 5.319, 7.552], [8.372, 0.077, 7.774], [2.677, 3.81, 7.76], [-2.881, 7.518, 7.734], [2.372, 9.191, 8.082], [1.715, 1.858, 8.081], [8.046, 5.545, 7.978], [7.208, 1.938, 8.3], [-3.938, 9.336, 8.24], [1.57, 5.565, 8.231], [5.121, 10.246, 8.611], [2.664, -0.043, 9.587], [8.771, 3.685, 9.621], [3.227, 7.186, 9.547], [2.395, 3.71, 9.819], [-3.25, 7.42, 9.759], [0.777, 7.489, 9.88], [2.197, 8.983, 10.259], [7.85, 5.592, 10.098], [1.528, 1.648, 10.242], [6.365, 8.7, 10.407], [4.433, 3.363, 11.028], [5.164, 10.674, 10.64], [-5.298, 8.911, 14.044], [-3.478, 9.409, 10.52], [7.572, 1.994, 10.418], [1.861, 5.676, 10.578], [9.598, 1.563, 10.978], [-1.549, 3.475, 11.312], [4.889, 7.101, 10.898], [-0.714, 11.058, 11.383], [6.671, 6.058, 11.641], [0.208, 0.065, 10.264], [4.482, 2.816, 8.671], [6.014, 6.361, 9.307], [-0.329, 2.579, 9.307], [-1.194, 6.459, 8.538], [-1.457, 9.109, 11.03], [-3.962, 8.604, 12.305], [-0.136, 4.824, 10.46], [3.009, 11.04, 9.864], [-3.825, 3.194, 11.963], [1.593, 4.898, 12.28], [-2.475, 5.362, 11.408], [-1.456, 3.622, 13.155], [0.286, 2.467, 11.632], [6.318, 3.888, 10.151], [3.211, 1.839, 11.316], [1.085, 9.896, 11.669], [-0.565, 11.126, 13.23], [-6.589, 7.676, 12.797], [5.015, 3.501, 12.789], [-9.641, 7.396, 11.762], [-6.793, 9.312, 15.11], [5.678, 1.522, 10.892], [3.932, 5.345, 11.075], [-6.05, 10.322, 12.531], [4.026, 9.029, 11.007], [-4.088, 10.224, 14.635], [-4.594, 7.359, 14.836], [-2.868, 10.852, 11.932], [0.418, 10.121, 9.34]], "held_atoms": [0, 1, 2, 3, 4, 5, 6, 7, 8, 9, 10, 11, 12, 13, 14, 15, 16, 17, 18, 19, 20, 21, 22, 23, 24, 25, 26, 27, 28, 29, 30, 31, 32, 33, 34, 35, 36, 37, 38, 39, 40, 41, 42, 43, 44, 45, 46, 47], "kicked_atoms": [99, 115], "direction_of_the_kick": [0, 0, 1], "moves_of_over_0.2_Å_by_the_end_of_the_trial_at_8.314_eV": {"O 83": [-0.41, -0.05, 0.02], "O 86": [-0.18, -0.05, 0.1], "F 87": [-0.01, 0.1, -0.27], "Hf 89": [-0.27, -0.07, -0.05], "Hf 92": [-0.26, -0.03, 0.4], "Hf 93": [-0.21, 0.06, 0.16], "Hf 94": [-0.19, 0.04, 0.13], "Hf 96": [-0.19, -0.12, -0.03], "Hf 97": [0.09, -0.16, -0.13], "O 98": [-0.66, -0.19, 0.41], "Hf 99": [-3.0, -3.26, 7.3], "F 102": [0.16, 0.07, 0.16], "O 103": [-0.12, 0.07, 0.37], "F 108": [-0.12, -0.11, -0.23], "F 109": [-0.36, -0.03, 0.0], "F 110": [0.28, 0.06, 0.21], "F 112": [0.28, -2.94, 5.02], "F 113": [0.75, -0.74, -0.16], "F 114": [-2.45, -3.44, 7.87], "F 115": [-4.93, -3.59, 5.16], "F 116": [-4.46, -3.46, 8.44], "F 117": [-0.12, -0.04, 0.75], "O 118": [-0.17, -0.15, 0.09], "F 119": [-0.19, -0.24, -0.08], "F 122": [-0.23, -0.14, 0.42], "F 123": [-0.15, -0.23, -0.08], "F 124": [-0.15, -0.36, 0.27], "O 125": [-0.19, -0.07, 0.03], "F 127": [-0.23, 0.03, 0.16], "F 129": [-0.47, 0.3, 0.05], "F 130": [0.14, 0.21, 0.03], "F 131": [0.13, -0.38, 0.2]}}, "run_times": ["r²SCAN relaxation in VASP (133 atoms): 750 s on 32 vCPUs (AMD EPYC).", "single point in VASP (r²SCAN), 9 runs (128 to 133 atoms): 202 to 2,462 s each on 32 vCPUs (AMD EPYC, Intel Xeon).", "single points of a free atom or molecule in VASP, in several spin states (r²SCAN), 6 runs (2 to 5 atoms): 121 to 362 s each on 16 vCPUs (AMD EPYC, Intel Xeon).", "a leg of a r²SCAN trajectory in VASP, 21 runs (133 atoms): 628 to 5,106 s each on 32 vCPUs (AMD EPYC, Intel Xeon).", "single points in VASP (r²SCAN, r²SCAN+rVV10, PBEsol, RPBE), 2 runs (131 to 133 atoms): 213 to 1,674 s each on 32 vCPUs (AMD EPYC, Intel Xeon).", "single points of a free atom or molecule in VASP, in several spin states (r²SCAN, r²SCAN+rVV10, PBEsol, RPBE) (2 atoms): 173 s on 16 vCPUs (AMD EPYC).", "r²SCAN single point in VASP, with Bader's charges by critic2 (133 atoms): 191 s on 32 vCPUs (Intel Xeon).", "single points in VASP (r²SCAN, HSE06), 2 runs (131 to 133 atoms): 1,142 to 5,934 s each on 32 vCPUs (AMD EPYC).", "single points of a free atom or molecule in VASP, in several spin states (r²SCAN, HSE06) (2 atoms): 183 s on 16 vCPUs (AMD EPYC)."]}